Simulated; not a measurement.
{"formula": "Ti2InN", "space_group": "P6_3/mmc", "property": "surface energy and work function", "of": {"face": "(1 0 -1 0)", "terminations": ["2 N, with Ti2In at 0.89 Å beneath it as cut", "Ti2In, with Ti2In at 0.89 Å beneath it as cut"]}, "method": {"name": "r²SCAN on a slab", "program": "dft", "known_error": "In our r²SCAN tests, work functions were 0.2 eV too low on average and up to 0.7 (37 faces of 16 crystals), and five elements' mean surface energies within 21% of measurement; compounds' are untested."}, "notes": ["The surface stress is rough: in our test on one face of a metal, it went from 0.8 to 1.9 N/m with the mesh and the thickness.", "The cut breaks 23.2 Ti–Ti (2.85 to 3.07 Å), 13.9 Ti–N (2.09 Å), 9.3 In–In (3.07 Å) and 9.3 Ti–In (2.97 Å) bonds per nm², for the two new faces together.", "The slab's two sides differ, so its energy and stress are their means, and any pair of numbers is in the order of the terminations.", "The slab is bare and stoichiometric. A learned potential (PET-OMat) chose its cut and starting positions, from which r²SCAN relaxed it, with its middle held. A reconstruction may have been missed, and no other thickness was tried."], "values": {"mean_surface_energy_J_per_m2": 1.98, "work_function_eV": [4.5, 3.85], "mean_tensile_surface_stress_averaged_over_directions_N_per_m": 0.7, "outer_atoms_move_out_from_slab_middle_A": [{"N": -0.26}, {"Ti": -0.12, "In": 0.14}]}, "structure": {"cell": {"a": 3.072, "c": 14.001}, "sites": [["Ti", "4f", "1/3", "2/3", 0.5795], ["In", "2c", "1/3", "2/3", 0.25], ["N", "2a", 0, 0, 0]], "relaxed_in": "r²SCAN", "starting_structure": "a calculated one from the Materials Project", "slab": {"atoms": 32, "thickness_A": 10.6, "surface_cell": {"a": 3.07, "b": 14.0, "gamma": 90.0}}}, "ground_state": {"method": "r²SCAN", "program": "dft", "energy_above_hull_meV_per_atom": 0, "magnetic_order": "none"}, "notes_on_the_results": {"notes": ["Another cut of this face gives 1.89 J/m²."]}, "run_times": {"this_property": ["The learned potential PET-OMat, first guess at the structure, which DFT may not use (8 atoms): 10 s on 4 vCPUs (AMD EPYC).", "The learned potential PET-OMat, screening and relaxations of candidate slabs, 3 runs (at most 112 atoms): from 47 s (1 face) to 3.3 min (13 faces) on 16 vCPUs (AMD EPYC), summing to 5.0 min.", "r²SCAN relaxation in a fixed cell (8 atoms, 144 k-points, cell with vacuum, 5 steps): 45 s on 4 vCPUs (AMD EPYC).", "r²SCAN relaxation in a fixed cell, 5 runs (cell with vacuum): from 1.9 min (16 atoms, 84 k-points, 5 steps) to 15 min (64 atoms, 18 k-points, 6 steps) on 16 vCPUs, summing to 41 min.", "r²SCAN single point, 4 runs (8 atoms): from 16 s (1,620 k-points) to 2.6 min (1,800 k-points) on 4 vCPUs (Intel Xeon), summing to 4.9 min.", "r²SCAN single point, 8 runs: from 10 s (16 atoms, 990 k-points) to 6.1 min (64 atoms, 36 k-points, cell with vacuum) on 16 vCPUs, summing to 14 min.", "Together these used 16 vCPU-hours.", "These runs were for 6 cuts of its faces together."]}}